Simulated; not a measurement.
{"formula": "Co3NiRh4", "space_group": "I4/mmm", "property": "electric field gradients and quadrupole couplings", "method": {"name": "r²SCAN", "program": "our DFT code", "known_error": "In our tests on 74 crystals, none a known magnet or with a U, 83 quadrupole couplings lay typically 10% from the measured ones, but small ones can be far off, and in four salts with nearly degenerate d orbitals Fe's Mössbauer splittings were mostly 1.6 to 3 times too large."}, "notes": ["The gradients are for atoms at rest. Vzz is the tensor's principal value of largest size. A coupling is the size of eQVzz/h, for the isotope's tabulated quadrupole moment Q (Stone, IAEA, INDC(NDS)-0833, 2021). A site's number counts its element's sites in the structure's order.", "The gradient at Ni is less sure than the known error says. In our repeats of gradients over 0.3 × 10²¹ V/m² that passed our other checks, our DFT code's and VASP's sizes differed by over a quarter at 17 of 48 sites of Ni and 12 of 44 of Ir, against 4% of all others.", "The gradients are those of the magnetic state, whose order, uneven filling of the orbitals or slight distortion can give a site a gradient or an asymmetry that the structure's symmetry forbids. Where it makes a site's atoms differ, the largest is given. An NQR line leaves out the hyperfine field of that order, which would split it.", "The remaining notes are on the crystal's structure and ground state.", "r²SCAN puts the magnetic metals Cr, Fe and Co too low in energy beside many of their compounds, so one that has been made can seem unstable, most of all where that element is among its competing phases.", "r²SCAN can give a metal moments that are too large, or that the real one lacks, and can choose the wrong order."], "caution": "Some of these results are doubtful; see the notes after them.", "structure": {"cell": {"a": 3.8, "c": 14.034}, "sites": [["Co", "2a", 0, 0, 0], ["Co", "4e", 0, 0, 0.2503], ["Ni", "2b", 0, 0, 0.5], ["Rh", "8g", 0, 0.5, 0.1244]], "relaxed_in": "r²SCAN", "starting_structure": "a calculated one from the Alexandria database"}, "values": {"sites": {"Co1": {"Vzz_1e21_V_per_m2": 0.78, "asymmetry": 0.0, "Vzz_axis": "along c", "isotope": "59Co", "quadrupole_coupling_size_MHz": 7.92, "highest_NQR_line_MHz": 1.7}, "Co2": {"Vzz_1e21_V_per_m2": 2.01, "asymmetry": 0.0, "Vzz_axis": "along c", "isotope": "59Co", "quadrupole_coupling_size_MHz": 20.4, "highest_NQR_line_MHz": 4.37}, "Ni": {"Vzz_1e21_V_per_m2": -0.86, "asymmetry": 0.0, "isotope": "61Ni", "quadrupole_coupling_size_MHz": 3.37, "highest_NQR_line_MHz": 1.68}, "Rh": {"Vzz_1e21_V_per_m2": 1.54, "asymmetry": 0.15}}}, "ground_state": {"method": "r²SCAN", "program": "our DFT code", "energy_above_hull_meV_per_atom": 36, "magnetic_order": "ferromagnetic"}, "notes_on_the_results": {"notes": ["By Löwdin's projections, Co1's d orbitals hold 7.55 electrons, and dxy + dx²−y² − (dxz + dyz)/2 − dz² is +0.06, with z along the axis of Vzz; Co2's d orbitals hold 7.58 electrons, and dxy + dx²−y² − (dxz + dyz)/2 − dz² is +0.11, with z along the axis of Vzz. These counts move charge from anions to cations, so they compare only between sites with like neighbours, and to about 0.03 electron. A positive imbalance makes Vzz more positive, but uneven p orbitals, which aren't counted, often outweigh it.", "At Ni and Rh, a coarser mesh of k-points may change the gradient by up to a quarter, or by 0.04 × 10²¹ V/m² where it is small.", "The remaining notes are on the crystal's structure and ground state.", "The ground state leaves out spin–orbit coupling, which is strong on Rh, and can change or remove the moments, and with them the order and any gap."]}, "run_times": {"this_property": ["Our DFT code, r²SCAN single point with electric field gradients, 2 runs (8 atoms, spin-polarised): 40 s (1,728 k-points) and 2.5 min (3,888 k-points) on 16 vCPUs.", "Our DFT code, r²SCAN single point (8 atoms, 972 k-points, spin-polarised): 3.2 min on 4 vCPUs (Intel Xeon).", "Together these used 64 vCPU-minutes."]}}